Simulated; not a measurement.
{"material": "amorphous C₅₆H₄₄ at 2.476 g/cm³", "nominal_atomic_percent": {"C": 56.0, "H": 44.0}, "how_its_cells_were_made": "Learned potentials (NEPs) cooled 6 melts of about 146 atoms (starting temperature 4000 K) at 8.8 K/ps, at the stated density. Of several coolings of each, the amorphous one of lowest energy was annealed by the learned potential PET-MAD. The amorphous ones were 6 from NEP89. VASP, in r²SCAN+rVV10 without spin, then relaxed each glass's atoms at 0 K. Springs hindered gas molecules from forming while it was hot. The density is an input. So fast a quench leaves far more dangling bonds than a real film has, and the composition may really crystallise or unmix.", "cell": "Number 6 of 6. One cell's values scatter about the glass's.", "atoms_in_the_cell": {"C": 82, "H": 64}, "structure": {"method": "A learned potential's quench, last relaxed in r²SCAN+rVV10 by our DFT code.", "cubic_cell_side_angstrom": 8.895, "positions_angstrom": {"C": [[2.65, 8.52, 7.16], [6.83, 6.66, 7.09], [7.3, 8.39, 5.44], [4.89, 2.64, 3.65], [5.31, 3.35, 2.37], [0.31, 7.0, 1.75], [2.35, 4.66, 8.37], [0.53, 3.32, 2.72], [6.19, 7.71, 6.18], [6.69, 5.79, 2.16], [5.96, 1.63, 4.0], [4.4, 1.42, 6.3], [7.7, 3.16, 4.62], [0.03, 4.73, 2.46], [6.84, 2.04, 5.13], [8.84, 5.57, 3.7], [1.99, 3.35, 3.11], [8.74, 6.99, 3.13], [1.21, 5.28, 0.3], [8.62, 8.15, 7.89], [0.96, 7.78, 3.8], [4.56, 0.31, 1.82], [1.86, 1.49, 8.81], [4.93, 7.34, 5.44], [6.9, 8.62, 1.45], [3.87, 0.41, 7.26], [8.18, 0.48, 1.45], [4.71, 4.23, 0.27], [8.12, 1.56, 0.33], [4.63, 3.43, 4.86], [0.91, 2.12, 6.27], [0.51, 2.2, 8.69], [6.08, 4.4, 6.56], [2.58, 0.54, 4.31], [1.3, 0.4, 3.5], [2.27, 7.07, 3.32], [7.45, 4.23, 0.45], [0.31, 1.34, 4.11], [6.4, 4.37, 2.73], [6.8, 4.37, 4.17], [2.19, 4.67, 3.77], [4.93, 7.85, 2.31], [0.15, 1.06, 5.54], [3.65, 6.2, 0.89], [0.31, 4.3, 7.28], [8.71, 4.88, 8.58], [4.82, 7.04, 1.05], [5.87, 2.35, 1.15], [7.3, 2.71, 0.87], [0.18, 2.8, 7.35], [3.62, 5.37, 2.11], [1.53, 0.58, 2.04], [1.71, 4.87, 7.05], [3.74, 5.25, 8.58], [0.56, 8.5, 1.31], [1.95, 0.01, 8.38], [3.89, 6.51, 6.21], [4.49, 6.05, 7.51], [1.03, 5.1, 4.57], [6.1, 5.03, 0.04], [7.5, 5.69, 4.3], [4.09, 3.96, 1.7], [7.4, 7.51, 8.16], [5.76, 0.79, 1.09], [5.0, 2.79, 8.88], [1.09, 5.62, 1.74], [7.17, 6.78, 3.18], [0.69, 8.39, 8.76], [2.72, 3.02, 1.83], [2.18, 1.58, 1.38], [5.91, 5.53, 7.49], [7.59, 4.71, 1.85], [5.63, 4.45, 5.12], [1.59, 6.33, 6.82], [6.89, 7.47, 0.48], [8.71, 2.54, 3.73], [6.09, 6.29, 0.9], [7.59, 0.91, 5.83], [2.29, 5.67, 2.72], [6.36, 7.99, 2.74], [2.63, 7.21, 6.69], [3.86, 2.82, 5.97]], "H": [[2.63, 8.49, 0.23], [0.49, 2.76, 1.82], [5.21, 5.41, 4.88], [0.66, 4.31, 5.16], [6.59, 1.49, 3.13], [0.05, 8.25, 6.89], [6.24, 2.49, 5.88], [7.62, 1.11, 8.39], [3.57, 5.68, 5.59], [4.32, 7.48, 3.11], [7.67, 2.72, 1.88], [1.24, 2.84, 5.54], [2.56, 2.05, 8.21], [2.77, 6.83, 0.79], [3.98, 2.12, 3.42], [4.26, 0.99, 2.56], [3.72, 0.22, 1.16], [8.3, 5.84, 8.37], [2.84, 2.74, 5.67], [2.46, 3.59, 8.46], [2.15, 2.6, 3.84], [1.29, 6.28, 8.75], [1.32, 5.91, 5.23], [3.42, 0.16, 3.78], [2.66, 7.72, 2.56], [4.07, 2.24, 0.0], [0.67, 3.07, 0.41], [2.48, 0.01, 5.24], [7.24, 8.37, 4.39], [8.21, 0.98, 2.4], [5.65, 0.63, 0.02], [3.86, 3.46, 6.84], [4.35, 5.7, 2.84], [2.96, 7.07, 4.16], [2.25, 4.35, 6.28], [4.8, 7.79, 0.27], [8.59, 4.69, 6.49], [8.18, 7.8, 5.59], [1.8, 1.66, 6.65], [3.91, 0.83, 8.24], [7.56, 6.05, 5.29], [0.93, 7.67, 4.88], [8.39, 6.76, 1.09], [4.45, 8.25, 5.1], [7.69, 6.21, 6.62], [5.2, 6.84, 4.52], [4.61, 7.03, 7.94], [2.14, 3.58, 1.13], [8.21, 3.52, 5.48], [3.14, 4.62, 4.33], [5.93, 8.47, 6.9], [0.6, 6.7, 6.97], [6.36, 8.76, 3.45], [4.48, 0.93, 5.36], [4.66, 8.59, 7.3], [5.41, 1.51, 6.66], [2.79, 1.55, 4.58], [7.39, 0.99, 6.9], [5.55, 3.59, 7.01], [5.47, 0.7, 4.22], [7.11, 4.11, 6.62], [0.66, 0.14, 5.76], [5.56, 2.51, 8.01], [8.0, 2.65, 7.23]]}}, "density": {"method": "It's an input.", "g_per_cm3": 2.48}, "pressure": {"method": "The static pressure at that density, in r²SCAN+rVV10 by our DFT code.", "known_error": "It was within 1.5 GPa of VASP's in 19 films. It depends on the quench, and isn't a prediction of a deposited film's stress.", "caution": "Some of these results are doubtful; see the notes after them.", "gpa": 29.0, "notes_on_the_results": {"caution": ["At this density the quenched network is strongly compressed, so the values below aren't those of a film that is free of stress."]}}, "thermal_conductivity": {"method": "Calculated by the harmonic theory of Allen and Feldman, in r²SCAN+rVV10 without spin, by our plane-wave PAW DFT code. That relaxed the cell's atoms again at its volume, to 0.003 eV/Å, and found its force constants by perturbation theory, at 500 eV and the k-point (¼, ¼, ¼). They were interpolated to 4×4×4 wavevectors. The long-ranged forces of the Born charges are left out in this cell, where the filled and empty levels at that k-point, which may be a defect's, lie within 0.5 eV, and the levels there are smeared by 0.05 eV. A mode's diffusivity sums its couplings to the others by the heat flux, and we gave that sum's delta function a Gaussian's standard deviation of 2.7 meV, which is four spacings of the lower half of the modes. The modes have Bose–Einstein statistics, and the structure is frozen at every temperature. Anharmonicity, the long free paths of sound waves, any electrons' heat and a film's interfaces are left out.", "known_error": "It failed its check, and can read far too low. For 17 films of silicon nitride, silicon and carbon at room temperature, it gave a median 0.7 of the measured value, and 0.4 to 1.0 for eight in ten. It told them apart no better than one constant does. Hydrogenated silicon came out at a third of the measured value, and a bulk diamond-like carbon at under a tenth. Three carbon films read 0.8 to 1.5 at room temperature, and 0.4 to 0.9 at 100 K.", "cautions": ["Some of these results are doubtful; see the notes after them."], "at_300_k_w_per_m_k": 1.52, "along_x_y_and_z_at_300_k_w_per_m_k": [1.52, 1.77, 1.26], "by_temperature_w_per_m_k": {"100 K": 0.406, "150 K": 0.727, "200 K": 1.03, "250 K": 1.29, "300 K": 1.52, "400 K": 1.87, "500 K": 2.12, "600 K": 2.3}, "notes_on_the_results": {"cautions": ["In this cell, halving or doubling the Gaussian changes the value at 300 K by 11%.", "In this cell, halving or doubling the Gaussian changes the value at 100 K by 34%."]}}, "run_times": ["r²SCAN+rVV10 relaxation, perturbation theory and Allen–Feldman sums in our DFT code (146 atoms): 464 s on 16 vCPUs (AMD EPYC)."]}